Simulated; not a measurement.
{"formula": "La2O3", "space_group": "Ia-3", "property": "a dopant's or impurity's charge states, levels and formation energy", "of": {"defect": "Na on La's site", "site": ["La", "8a", 0, 0, 0]}, "series": ["Guests on La's site in La2O3 (Ia-3)", "Na on La's site in different crystals"], "results": {"r²SCAN": {"method": {"name": "r²SCAN supercell at one k-point, searched from several starting structures in PBEsol, corrected for its size, and set against HSE06's band edges, with the energies of the states that are stable or nearly so from a larger supercell of 160 atoms", "program": "VASP 6.6.1 for the supercells and the alignment of the band edges, and our DFT code for the host's permittivities, gap in HSE06 and competing phases, with our own scripts for the search, the relaxations and the size correction", "known_error": "As it's run here, against 16 measured levels of s and p elements on a site (12 in Si or Ge), this method was 0.09 eV off on average, or 7% of the gap (34% at worst), where guessing mid-gap is 31% off. That passed our mark. It gave no value for 2 more. The tests of the method as it's run here weren't blind: the calculation, and our rules for which values count, were refined after results on those cases had been seen, though nothing was fitted to them. Localised holes have come out as much as 0.8 eV too deep, which for Zn in Ga₂O₃ was 108% of the measured depth. Formation energies were checked only for 8 interstitial 3d metals in Si, and were 0.43 eV (16%) from measured ones on average, and mostly too low.", "formation_energies": "They are VASP's, all lowered by 0.03 eV, which is our DFT code's difference from it on single points at a charge of −2, each with its own elements. That is because VASP's PAW files here are lighter."}, "values": {"host_band_gap_in_HSE06_eV": 4.92, "stable_charges": [0, -1, -2], "further_charges_may_be_stable": true, "transition_levels": [{"charges": "0/-1", "rests_on": "the carrier's orbital in the distorted cell without it, which avoids self-interaction", "above_valence_band_eV": 0.94, "below_conduction_band_eV": 3.99}, {"charges": "-1/-2", "rests_on": "the carrier's orbital in the distorted cell without it, which avoids self-interaction", "above_valence_band_eV": 1.12, "below_conduction_band_eV": 3.8, "kind": "hole localised at the defect"}], "formation_energy_with_fermi_level_at_valence_band_top_eV": {"0": 3.2, "-1": 4.13, "-2": 5.26}, "formation_energy_with_fermi_level_in_mid_gap_eV": 0.33, "growth_for_these_energies": {"favours_the_defect": "most", "chemical_potentials_from_elements_at_0_K_eV": {"Na": -1.81, "La": -7.53}, "in_equilibrium_with": ["O₂ gas at 1000 K and 1 bar", "solid NaLaO₂ from the Materials Project"]}, "unpaired_electrons": {"0": 0, "-1": 1, "-2": 0}, "capture_of_a_carrier": {"charge_before": -1, "captures": "electron", "zero_phonon_line_eV": 3.8, "relaxation_energy_eV": 1.12, "mean_phonon_energy_meV": 42, "huang_rhys_factor": 26.7, "classical_barrier_to_nonradiative_capture_eV": 1.61, "emission_peak_if_radiative_eV": 2.68, "emission_width_at_300_K_eV": 0.62}}, "bader_charges": {"method": "Bader's partition of r²SCAN's density in our DFT code, on VASP's structures and spins, in units of e. They are usually much smaller than formal charges.", "by_the_cell's_charge": {"+1": {"guest": 0.87, "atom_that_it_replaces": 2.11, "nearest_neighbours": [{"element": "O", "count": 6, "mean_charge": -1.08, "in_the_perfect_crystal": -1.4}]}, "0": {"guest": 0.88, "atom_that_it_replaces": 2.11, "nearest_neighbours": [{"element": "O", "count": 6, "mean_charge": -1.19, "in_the_perfect_crystal": -1.4}]}, "−2": {"guest": 0.88, "atom_that_it_replaces": 2.11, "nearest_neighbours": [{"element": "O", "count": 6, "mean_charge": -1.4, "in_the_perfect_crystal": -1.4}]}}}, "second_code": {"method": "Our DFT code repeated the stable states in r²SCAN as single points on VASP's structures and spins, with its own PAW files and its own energies of the elements. It then searched each for a lower electronic state, with the spin free and the atoms held. The structures, the band edges, any change in a larger supercell and any hydrogen-like estimate are taken from the first calculation, so those aren't checked. For a localised carrier only the closed shell at its structure was repeated, since its energy is taken from that.", "levels_above_valence_band": {"(0/−1)": {"VASP_eV": 0.94, "dft_eV": 0.97, "difference_as_percent_of_the_gap": 0.6}, "(−1/−2)": {"VASP_eV": 1.12, "dft_eV": 1.12, "difference_as_percent_of_the_gap": -0.1}}, "formation_energy_from_the_elements_in_mid_gap": {"VASP_eV": 6.08, "dft_eV": 6.05, "difference_as_percent": -0.5}, "search_by_charge": {"+1": "It found no state more than 0.05 eV lower.", "0": "It found no state more than 0.05 eV lower.", "−2": "It found no state more than 0.05 eV lower."}}}, "HSE06": {"method": {"name": "HSE06 supercell at one k-point, with the atoms relaxed from where r²SCAN left them after a search in PBEsol, and corrected for its size, with r²SCAN's changes of energy in a larger supercell of 160 atoms", "program": "Our DFT code, after the semilocal runs in VASP 6.6.1, with our own scripts for the search, the relaxations and the size correction", "known_error": "As it's run here, against 18 measured levels of s and p elements on a site (13 in Si or Ge), this method was 0.08 eV off on average, or 9% of the gap (36% at worst), and mostly too high, where guessing mid-gap is 32% off. That passed our mark. The tests of the method as it's run here weren't blind: the calculation, and our rules for which values count, were refined after results on those cases had been seen, though nothing was fitted to them. It usually binds a localised hole less deeply than the study in r²SCAN does."}, "values": {"host_band_gap_eV": 4.94, "stable_charges": null, "transition_levels": [{"charges": "+2/+1", "above_valence_band_eV": null, "below_conduction_band_eV": null}, {"charges": "+1/0", "above_valence_band_eV": null, "below_conduction_band_eV": null}, {"charges": "0/-2", "above_valence_band_eV": 1.15, "below_conduction_band_eV": 3.79}]}}, "DD-RSH-CAM": {"method": {"name": "DD-RSH-CAM supercell at one k-point, with the atoms relaxed from where r²SCAN left them after a search in PBEsol, and corrected for its size, with r²SCAN's changes of energy in a larger supercell of 160 atoms", "program": "Our DFT code, after the semilocal runs in VASP 6.6.1, with our own scripts for the search, the relaxations and the size correction", "known_error": "As it's run here, against 16 measured levels of s and p elements on a site (13 in Si or Ge), this method was 0.10 eV off on average, or 10% of the gap (42% at worst), and mostly too high, where guessing mid-gap is 31% off. That passed our mark. It gave no value for 2 more. The tests of the method as it's run here weren't blind: the calculation, and our rules for which values count, were refined after results on those cases had been seen, though nothing was fitted to them. Localised holes have come out over 1 eV too deep, which for Li in MgO is over 150% of the measured depth."}, "values": {"host_band_gap_eV": 6.22, "stable_charges": null, "transition_levels": [{"charges": "+2/+1", "above_valence_band_eV": null, "below_conduction_band_eV": null}, {"charges": "+1/-2", "above_valence_band_eV": null, "below_conduction_band_eV": null}]}}}, "agreement": "This defect has no settled list of stable charges in HSE06 or DD-RSH-CAM, so the functionals aren't compared on those, or on whether it has donor or acceptor levels. No level has a value in two of them. Levels that aren't settled in HSE06 and DD-RSH-CAM are left out of this comparison, and may differ more. These results aren't independent: the hybrids start from r²SCAN's structures and spins, or from each other's, and try no other charge, and r²SCAN takes HSE06's band edges.", "formation_energy_from_the_elements_in_mid_gap": {"about": "The guest comes from its element at 0 K, and any atom that it replaces returns to its own, so no compound limits their chemical potentials. The Fermi level is in the middle of HSE06's gap, and each method has its own lowest charge there. The elements have r²SCAN's structures and magnetic orders in each method, but for weak moments and moves worth under 0.05 eV, and any change that r²SCAN found in a larger supercell is added in each. Unless it's noted otherwise, the r²SCAN and rev-vdW-DF2 values are VASP's, shifted by our DFT code's difference from it on single points in r²SCAN. The HSE06 value comes from the same code and supercells as its levels, with no dispersion forces. The rev-vdW-DF2 value comes from single points in VASP on r²SCAN's structures and spins, at each charge within 0.5 eV of the lowest in r²SCAN. HSE06's and rev-vdW-DF2's formation energies haven't been checked against measurements. HSE06's value rests on elemental La, and a hybrid is poorly suited to a metal with partly filled d bands.", "r²SCAN": {"program": "VASP, shifted towards our DFT code", "charge": -2, "energy_eV": 6.05}, "HSE06": {"program": "our DFT code", "charge": -2, "energy_eV": 6.14, "by_charge_with_fermi_level_at_valence_band_top_eV": {"0": 8.77, "−2": 11.08}}, "rev-vdW-DF2": {"program": "VASP, shifted towards our DFT code", "charge": -2, "energy_eV": 5.6}, "agreement": {"on_the_sign": "they agree", "spread_eV": 0.54, "spread_as_percent_of_the_mean_size": 9}}, "explaining_quantities": {"about": "These are for the first supercell, and the charges that came out stable, except those whose energy is only an estimate. Each functional relaxes from the last one's structure, and stops once it's predicted to gain under 8 meV more (16 in r²SCAN, after its first step), so distances may be a few hundredths of an Å off its own minimum, or still the last one's. One k-point can split bonds that should be equal, by as much as 6% for a soft centre in a narrow gap, and so a splitting of that size doesn't show a real distortion. A guest's move off its site may be false too. Orbitals are Kohn–Sham ones at the supercell's one k-point, which misses the band edges, and count from that functional's own valence-band top with no correction for the cell's charge, so they aren't transition levels. The nearest atoms needn't all be bonded.", "host_band_edges_on_r²SCAN's_structure_with_the_mean_potentials_aligned": {"r²SCAN": {"valence_band_top_eV": 0.0, "conduction_band_bottom_eV": 3.9}, "HSE06": {"valence_band_top_eV": -0.68, "conduction_band_bottom_eV": 4.25}}, "host_static_permittivity_in_r²SCAN_principal_values": [17.3, 17.3, 17.3], "r²SCAN": {"moments_and_shares": "within VASP's atomic spheres", "nearest_atoms_of_the_replaced_atom_Å": {"O": [2.45, 2.45, 2.45, 2.45, 2.45, 2.45]}, "by_charge": {"+1": {"is_settled": false, "nearest_atoms_Å": {"O": [2.23, 2.28, 2.31, 2.4, 2.6, 2.63]}, "guest_off_its_site_Å": 0.5, "largest_move_of_a_host_atom_Å": 1.12, "the_cell's_moment_μB": 1, "moment_on_the_guest_μB": 0.0, "highest_filled_orbital": {"eV": 0.02, "percent_on_the_guest": 0}, "lowest_empty_orbital": {"eV": 0.48, "percent_on_the_guest": 0}}, "0": {"nearest_atoms_Å": {"O": [2.27, 2.33, 2.36, 2.38, 2.65, 2.74]}, "guest_off_its_site_Å": 0.37, "largest_move_of_a_host_atom_Å": 0.82, "the_cell's_moment_μB": 0, "highest_filled_orbital": {"eV": 0.25, "percent_on_the_guest": 0}, "lowest_empty_orbital": {"eV": 3.6, "percent_on_the_guest": 0}}, "-1": {"nearest_atoms_Å": {"O": [2.44, 2.56, 2.6, 2.61, 2.62, 2.63]}, "guest_off_its_site_Å": 0.16, "largest_move_of_a_host_atom_Å": 0.18, "percent_of_the_trapped_carrier_on_the_guest": 0}, "-2": {"nearest_atoms_Å": {"O": [2.58, 2.59, 2.6, 2.61, 2.62, 2.63]}, "guest_off_its_site_Å": 0.02, "largest_move_of_a_host_atom_Å": 0.17, "the_cell's_moment_μB": 0, "highest_filled_orbital": {"eV": 0.09, "percent_on_the_guest": 0}, "lowest_empty_orbital": {"eV": 4.21, "percent_on_the_guest": 0}}}}, "HSE06": {"moments_and_shares": "Hirshfeld's and Voronoi's, in our DFT code", "nearest_atoms_of_the_replaced_atom_Å": {"O": [2.45, 2.45, 2.45, 2.45, 2.45, 2.45]}, "by_charge": {"+2": {"is_settled": false, "nearest_atoms_Å": {"O": [2.28, 2.29, 2.3, 2.38, 2.49, 2.77]}, "guest_off_its_site_Å": 0.59, "largest_move_of_a_host_atom_Å": 1.08, "the_cell's_moment_μB": 2, "moment_on_the_guest_μB": 0.01, "highest_filled_orbital": {"eV": -0.04, "percent_on_the_guest": 0}, "lowest_empty_orbital": {"eV": 1.56, "percent_on_the_guest": 1}}, "+1": {"is_settled": false, "nearest_atoms_Å": {"O": [2.27, 2.28, 2.3, 2.39, 2.7, 2.73]}, "guest_off_its_site_Å": 0.52, "largest_move_of_a_host_atom_Å": 1.14, "the_cell's_moment_μB": 1, "moment_on_the_guest_μB": 0.0, "highest_filled_orbital": {"eV": 0.0, "percent_on_the_guest": 0}, "lowest_empty_orbital": {"eV": 2.13, "percent_on_the_guest": 0}}, "0": {"is_settled": false, "nearest_atoms_Å": {"O": [2.28, 2.33, 2.38, 2.4, 2.67, 2.78]}, "guest_off_its_site_Å": 0.37, "largest_move_of_a_host_atom_Å": 0.8, "the_cell's_moment_μB": 0, "highest_filled_orbital": {"eV": 0.26, "percent_on_the_guest": 0}, "lowest_empty_orbital": {"eV": 4.94, "percent_on_the_guest": 0}}, "-2": {"is_settled": false, "nearest_atoms_Å": {"O": [2.61, 2.63, 2.63, 2.64, 2.64, 2.66]}, "guest_off_its_site_Å": 0.02, "largest_move_of_a_host_atom_Å": 0.2, "the_cell's_moment_μB": 0, "highest_filled_orbital": {"eV": 0.08, "percent_on_the_guest": 0}, "lowest_empty_orbital": {"eV": 5.3, "percent_on_the_guest": 1}}}}, "DD-RSH-CAM": {"moments_and_shares": "Hirshfeld's and Voronoi's, in our DFT code", "nearest_atoms_of_the_replaced_atom_Å": {"O": [2.45, 2.45, 2.45, 2.45, 2.45, 2.45]}, "by_charge": {"+2": {"is_settled": false, "nearest_atoms_Å": {"O": [2.28, 2.28, 2.3, 2.37, 2.48, 2.82]}, "guest_off_its_site_Å": 0.59, "largest_move_of_a_host_atom_Å": 1.11, "the_cell's_moment_μB": 2, "moment_on_the_guest_μB": 0.01, "highest_filled_orbital": {"eV": -0.04, "percent_on_the_guest": 0}, "lowest_empty_orbital": {"eV": 3.9, "percent_on_the_guest": 1}}, "+1": {"is_settled": false, "nearest_atoms_Å": {"O": [2.25, 2.27, 2.3, 2.4, 2.72, 2.76]}, "guest_off_its_site_Å": 0.53, "largest_move_of_a_host_atom_Å": 1.19, "the_cell's_moment_μB": 1, "moment_on_the_guest_μB": 0.0, "highest_filled_orbital": {"eV": 0.01, "percent_on_the_guest": 0}, "lowest_empty_orbital": {"eV": 4.18, "percent_on_the_guest": 0}}, "-2": {"is_settled": false, "nearest_atoms_Å": {"O": [2.62, 2.63, 2.64, 2.65, 2.65, 2.66]}, "guest_off_its_site_Å": 0.02, "largest_move_of_a_host_atom_Å": 0.2, "the_cell's_moment_μB": 0, "highest_filled_orbital": {"eV": 0.07, "percent_on_the_guest": 0}, "lowest_empty_orbital": {"eV": 6.57, "percent_on_the_guest": 1}}}}}, "structure": {"host": {"relaxed_in": "r²SCAN", "relaxed_by": "our DFT code", "cell": {"a": 11.379}, "sites": [["La", "8a", 0, 0, 0], ["La", "24d", 0.2789, 0, 0.25], ["O", "48e", 0.102, 0.1393, 0.6285]], "starting_structure": "a calculated one from the Materials Project"}, "defect_in_r²SCAN": {"supercell_vectors_Å": [[0.0, 0.0, -11.379], [0.0, 11.379, 0.0], [11.379, 0.0, 0.0]], "the_16_nearest_atoms_from_the_guest_by_charge_Å": {"+1, not settled": [["O", 1.51, -1.59, -0.41], ["O", -0.98, 1.37, 1.54], ["O", -1.23, 0.93, -1.72], ["O", 1.69, -1.41, 0.95], ["O", 1.98, 1.14, -1.25], ["O", -1.34, -1.88, 1.26], ["La", -2.51, 2.15, -0.03], ["La", 0.33, 2.46, -2.51], ["La", -2.16, -0.33, 2.81], ["La", 0.31, 2.47, 3.14], ["La", -2.83, -0.35, -2.85], ["La", 0.24, -3.22, 2.46], ["La", 2.92, -0.26, -2.84], ["La", 3.15, 2.8, 0.0], ["O", -1.26, 3.92, -1.15], ["La", -2.52, -3.49, 0.01]], "0": [["O", 1.5, -1.48, 0.84], ["O", 1.37, -1.76, -0.66], ["O", -1.32, 1.01, -1.68], ["O", -1.05, 1.42, 1.59], ["O", 1.92, 1.33, -1.25], ["O", -1.54, -1.82, 1.34], ["La", -2.59, 2.22, 0.02], ["La", 0.24, 2.56, -2.47], ["La", -2.27, -0.26, 2.87], ["La", 2.77, -0.2, -2.71], ["La", 0.17, -3.08, 2.43], ["La", -2.92, -0.26, -2.8], ["La", 0.21, 2.54, 3.2], ["La", 3.06, 2.9, 0.04], ["La", -2.64, -3.43, 0.06], ["O", -1.35, 3.98, -1.1]], "-1": [["O", -1.17, 1.56, 1.47], ["O", -1.46, 1.14, -1.77], ["O", -1.62, -1.65, 1.2], ["O", 1.62, -1.36, 1.53], ["O", 1.77, 1.43, -1.31], ["O", 1.23, -1.76, -1.52], ["La", -2.71, 2.36, -0.08], ["La", -2.41, -0.1, 2.75], ["La", 0.08, 2.7, -2.55], ["La", 0.07, -2.91, 2.41], ["La", 2.6, -0.04, -2.86], ["La", 2.97, -2.64, 0.02], ["La", 0.06, 2.7, 3.07], ["La", 2.91, 3.05, -0.06], ["La", -3.09, -0.12, -2.88], ["La", 3.21, -0.12, 2.77]], "-2": [["O", -1.24, 1.67, 1.52], ["O", 1.54, -1.26, 1.67], ["O", 1.68, 1.52, -1.26], ["O", -1.69, -1.56, 1.23], ["O", -1.55, 1.23, -1.71], ["O", 1.25, -1.71, -1.56], ["La", -2.48, -0.01, 2.77], ["La", -2.8, 2.46, -0.03], ["La", -0.01, -2.81, 2.45], ["La", 0.01, 2.78, -2.49], ["La", 2.79, -2.49, -0.01], ["La", 2.47, -0.03, -2.81], ["La", -0.01, 2.81, 3.13], ["La", 3.15, -0.02, 2.81], ["La", 2.83, 3.14, -0.03], ["La", -2.83, -3.17, -0.01]]}}}, "notes": {"on all the methods": ["Charges from +2 to −2 were calculated, in a supercell of 80 atoms whose images lie 11.4 Å apart. There, at one mean-value k-point, away from Γ, VASP relaxed 111 defect structures with PBEsol, and then, with r²SCAN, the best at each charge that the defect held. A relaxation stops, often at its first step in the second functional, once it is predicted to gain under 4 meV more in the first or 8 meV in the second (16 after its first step), and that gain is counted. One that runs out of steps may have up to 50 meV left. The size correction (after Kumagai and Oba) uses a static permittivity of 17.3. Of the structures in PBEsol, 40 began from random distortions on the reported site, at charges of +2, +1, 0 and −2, and 24 of these came to no usable end. Where PBEsol left other forms near the best there, the lowest few were relaxed in r²SCAN too. Last, five in PBEsol began from the best structure of a nearby charge. That stage found no clearly lower state that is counted. Each of two sites of La had its own search through the charges. The numbers here are for the site La1, on which the defect costs least in PBEsol at a charge of −2.", "Much of the conduction-band bottom lies on La, whose 4f levels r²SCAN misplaces, so the defect's levels are less sure than usual.", "The levels on the other site are only for information, and are from r²SCAN's energies in the first supercell, counted from HSE06's valence-band top. On La2 it costs 0.08 eV more in mid-gap, and has (+1/−2) at 1.15 eV.", "Only the nearest neighbours are listed, so longer bonds may be left out.", "An element's sites are numbered in the order in which the structure lists them.", "Every value leaves out spin–orbit coupling, which in r²SCAN hardly changes the host's gap.", "The host was relaxed with its symmetry kept. On a coarser k-mesh that both codes took, VASP's gap with the supercell's PAW files differs from our DFT code's in HSE06 by +0.018 eV (+0.4%), and in DD-RSH-CAM by −0.001 eV (+0.0%).", "DD-RSH-CAM's share of exact exchange comes from the electronic permittivity in r²SCAN, and wasn't made self-consistent. Fitted to the screening in the random-phase approximation on r²SCAN's bands, its inverse range is 1.35 Å⁻¹.", "The search can still miss a lower structure. In 91 settled defects of a random sample, twelve further random starting structures at each charge that they held lowered the least energy at some Fermi level by over 0.1 eV in 11, in r²SCAN's first supercell. The median of those falls was 0.4 eV (17% of the gap), and the largest 1.9 eV. Counting unstable charges too, 27 of 424 states fell by over 0.1 eV. This record's values include no such further random structures.", "To scale any error here, 0.1 eV is 2% of this crystal's gap in HSE06. The tests and other runs of ours that the methods' notes cite mostly used earlier builds of the programs."], "on r²SCAN": ["Aligned by the mean electrostatic potential, HSE06's valence-band top lies 0.67 eV below r²SCAN's, and its conduction-band bottom 0.35 eV above r²SCAN's, whose gap is 3.90 eV with the supercell's settings. Unless it is said below, a deep level stays put while those edges move, so its depth changes by that edge's shift.", "With r²SCAN, VASP also relaxed the states that are stable or nearly so in a larger supercell, of 160 atoms whose images lie 16.1 Å apart, and corrected them likewise. That changed their energies by +0.07 eV at +1, +0.01 eV at 0, +0.13 eV at −1 with the hole trapped and +0.02 eV at −2. The results include those changes, while the structures are the first cell's. Any other charge takes the change of the nearest one that was repeated without a trapped carrier. Counting from the valence-band top, the first cell alone gave (+1/−1) unsettled at 0.90 eV; (−1/−2) at 1.23 eV. Not all of that is settled. A still larger cell might move (0/−1) and (−1/−2) by up to as much again, either way.", "At the level (−1/−2) the hole is localised on a single O (one with 3 La and 1 Na neighbours). Its energy is taken from the orbital that it empties, in the distorted cell with that orbital filled, since r²SCAN would spread it out, and moves with the valence-band top from r²SCAN to HSE06.", "At a charge of −2, it has 6 O at 2.58 to 2.63 Å, where La had 6 O at 2.45 Å. At a charge of 0, it has 6 O at 2.27 to 2.74 Å, where La had 6 O at 2.45 Å, and lies 0.4 Å off the site, and 2 O atoms have moved 0.8 Å off their sites, and two O have formed a bond of 1.53 Å. At a charge of +1, with one unpaired electron and 79% of the atoms' spin on two O, it has 6 O at 2.23 to 2.63 Å, where La had 6 O at 2.45 Å, and lies 0.5 Å off the site, and one O atom has moved 1.1 Å towards the defect's site, and two O have formed a bond of 1.39 Å. At a charge of −1 the defect has the localised hole. 74% of its orbital is on one O. The O's 3 bonds to La, of 2.32 to 2.43 Å, lengthen by 0.16 Å, and its bond to Na, of 2.63 Å, hardly changes.", "At a charge of −1 the defect can capture an electron from the conduction-band bottom, which frees 3.80 eV. The atoms then move, by 3.0 amu^½ Å in mass-weighted distance, and give 1.12 eV to phonons, so the emission peaks at 2.68 eV. That relaxation includes its change of +0.08 eV from the first supercell to the larger one in r²SCAN, since that cell changed the two charges' energies unequally. Of the first supercell's 1.04 eV, 0.28 eV is the correction for the cell's size, mostly for the ions' polarisation beyond it. The motion and its forces are only those within the cell. By the forces that set off that motion, the phonons' mean energy is 42 meV, and so the Huang–Rhys factor is 27. That makes the band 0.51 eV wide at half its height in the cold, and 0.62 eV at 300 K. The two states' parabolas cross 1.6 eV up, which is the classical barrier to capture without light. Any error in HSE06's gap passes into these energies. Stiff modes rule the phonons' mean energy, so the Huang–Rhys factor is a lower bound. In our tests of an earlier version of this method in GaN, emission peaks were 0.15 to 0.9 eV too low, or 4 to 26% of its gap.", "At a charge of +1, but for the move of the valence-band top to HSE06's, holes are bound hardly more deeply than in the perfect crystal, if at all, and may lie on the host. So that charge isn't counted. By this method a hole also traps itself in the perfect crystal, by 0.36 eV, so no more than the rest of its depth binds it to the defect. Whether a charge more positive than 0 is stable isn't known, since that turns on an energy that this method can't give.", "These numbers aren't settled, and are only for information. With the Fermi level at the valence-band top, the formation energy came out at 2.27 eV at a charge of +1. Counted from the valence-band top, the runs put the level (+1/0) at 0.93 eV.", "O₂ is taken as no richer than at 1000 K and 1 bar, and all else is at 0 K. With the Fermi level less than 2.29 eV below the conduction-band bottom its energy is below zero, so it would form until it had pushed the Fermi level back.", "The charge −1 is stable by only 0.09 eV, which is within this method's error, so it may not be stable at all. HSE06 often makes so wide a gap too narrow, by a few tenths of an eV or, in the widest, by over 2 eV, so levels may lie further from one edge or both than is given, and one just inside the true gap may be missed. The edges' error also passes into the formation energies of charged states, and of those with a shallow or localised carrier.", "The chemical potentials rest on energies at 0 K in r²SCAN, by our DFT code, of the elements, the host and any competing phases, each relaxed within its symmetry and searched for lower magnetic states in small cells. Those phases were picked from lists of known and predicted crystals by earlier calculations and learned potentials' estimates, so one may have been missed. Unmeasured cells that seem to be only the host with a little of the guest weren't counted.", "The potentials depend on a compound of which our lists have no measured structure. If it isn't really so stable, the defect would usually cost less.", "Between the charges +1 and 0 this Na's Bader charge changes by only 0.01 e, so the carriers that make that difference probably lie mostly on the host's atoms.", "Between the charges 0 and −2 this Na's Bader charge changes by only 0.01 e, so the carriers that make that difference probably lie mostly on the host's atoms.", "This Na has no valence electron left to give once the defect's charge is −2, so at 0 the further holes are on the host's atoms."], "on HSE06": ["Our DFT code then relaxed the perfect cell and six of the defect's structures in HSE06, on the same lattice. The perfect cell's atoms moved by up to 0.01 Å, which gained 0.01 eV, and the defect's structures were given the same moves beforehand. The valence-band top and the gap of 4.94 eV are HSE06's by our DFT code for the crystal's own cell, whose atoms were relaxed likewise, but on a k-mesh and with its symmetry kept. That widened the gap by 0.02 eV.", "The study in r²SCAN has these doubts. At a charge of +1, but for the move of the valence-band top to HSE06's, holes are bound hardly more deeply than in the perfect crystal, if at all, and may lie on the host. So that charge isn't counted. By this method a hole also traps itself in the perfect crystal, by 0.36 eV, so no more than the rest of its depth binds it to the defect. Whether a charge more positive than 0 is stable isn't known, since that turns on an energy that this method can't give. The hybrid started only from its structures, so a level beside a charge of +1 isn't settled here either.", "At each structure's end our DFT code searched for a lower electronic state, with the net spin free. The atoms were held in that search, so it can miss a state that is lower only once they have moved. For the states that count it found none more than 0.03 eV lower.", "With r²SCAN, VASP also relaxed the states that are stable or nearly so in a larger supercell, of 160 atoms whose images lie 16.1 Å apart, and corrected them likewise. That changed their energies by +0.07 eV at +1, +0.01 eV at 0, +0.13 eV at −1 and +0.02 eV at −2. HSE06 wasn't run in that cell, and its energies at those charges are given the same changes. A still larger cell might move a level by up to as much again, either way. Any other charge takes the change of the nearest one that was repeated without a trapped carrier. Where its own hole is spread and not trapped, that state takes the change of the one without it.", "As the Fermi level rises through the gap, the defect's charge seems to go from +2 to +1, then 0, then −2. (+2/+1) isn't settled, and came out 0.40 eV above the valence-band top and 4.54 eV below the conduction-band bottom. (+1/0) isn't settled, and came out 1.10 eV above the valence-band top and 3.85 eV below the conduction-band bottom. (0/−2) lies 1.15 eV above the valence-band top and 3.79 eV below the conduction-band bottom. It takes more than one electron at once (negative U), and there the charge −1 lies 0.42 eV higher.", "Counting from the valence-band top, the study from r²SCAN's energies, in HSE06's gap of 4.92 eV on r²SCAN's structure, has (+1/0) at 0.93 eV; (0/−1) at 0.94 eV; (−1/−2) at 1.12 eV. That study's energy at a charge of −1 isn't plain r²SCAN's, whose self-interaction tends to spread a carrier. The trapped hole's energy is taken from its orbital, as calculated in the same structure without that carrier. Not all of that study's levels are settled.", "At a charge of −2, it has 6 O at 2.61 to 2.66 Å, where La had 6 O at 2.45 Å. At a charge of 0, it has 6 O at 2.28 to 2.78 Å, where La had 6 O at 2.45 Å, and lies 0.4 Å off the site, and 2 O atoms have moved 0.8 Å off their sites, and two O have formed a bond of 1.50 Å. At a charge of +1, with one unpaired electron and 93% of the atoms' spin on two O, it has 6 O at 2.27 to 2.73 Å, where La had 6 O at 2.45 Å, and lies 0.5 Å off the site, and one O atom has moved 1.1 Å towards the defect's site, and two O have formed a bond of 1.32 Å. At a charge of +2, with two unpaired electrons and 90% of the atoms' spin on three O, it has 6 O at 2.28 to 2.77 Å, where La had 6 O at 2.45 Å, and lies 0.6 Å off the site, and one O atom has moved 1.1 Å towards the defect's site, and two O have formed a bond of 1.32 Å.", "The defect's own relaxation in HSE06 gained 0.55 eV at +2, 0.19 eV at +1, 0.05 eV at 0, 0.04 eV at −1 and 0.02 eV at −2. With self-interaction taken out, the study in r²SCAN traps a hole 1.12 eV from the valence-band top, at a charge of −1. Methods can differ by half an eV or more on such a carrier, even on one structure.", "The following capture's numbers are only for information, and aren't settled, since one of its two states isn't counted as stable. At a charge of 0 the defect can capture an electron from the conduction-band bottom, which frees 3.37 eV. The atoms then move, by 6.2 amu^½ Å in mass-weighted distance, and give 3.63 eV to phonons, which is more than that, so it gives off no light. Of that relaxation, 0.27 eV is the correction for the cell's size, mostly for the ions' polarisation beyond it. The motion and its forces are only those within the cell. By the forces that set off that motion, the phonons' mean energy is 20 meV, and so the Huang–Rhys factor is 184. The two states' parabolas cross 0.00 eV up, which is the classical barrier to capture without light. Any error in HSE06's gap passes into these energies. This capture is at the level (0/−1), 1.58 eV above the valence-band top and 3.37 eV below the conduction-band bottom. That isn't among the levels above, since the state at a charge of −1 misses being stable by 0.42 eV where it comes nearest. In that state, with one unpaired electron and 81% of the atoms' spin on one O, it has 6 O at 2.46 to 2.67 Å, where La had 6 O at 2.45 Å.", "HSE06 often makes so wide a gap too narrow, by a few tenths of an eV or, in the widest, by over 2 eV, so levels may lie further from one edge or both than is given, and one just inside the true gap may be missed.", "The search can miss holes that are trapped on separate anions, and the hybrid was given a further start for them only where its notes say so, on one choice of atoms. So a state with several holes may lie lower than any here, by some tenths of an eV or more, which would move or add levels on the valence band's side.", "This Na has no valence electron left to give once the defect's charge is −2, so at 0 the further holes are on the host's atoms."], "on DD-RSH-CAM": ["Our DFT code then relaxed the perfect cell and six of the defect's structures in DD-RSH-CAM, on the same lattice. The perfect cell's atoms moved by up to 0.01 Å, which gained 0.02 eV, and the defect's structures were given the same moves beforehand. The valence-band top and the gap of 6.22 eV are DD-RSH-CAM's by our DFT code for the crystal's own cell, whose atoms were relaxed likewise, but on a k-mesh and with its symmetry kept. That widened the gap by 0.03 eV. DD-RSH-CAM's share of exact exchange falls from 100% at short range to 25% at long range, which is the inverse of the crystal's electronic permittivity, and is half way between at 0.4 Å.", "The study in r²SCAN has these doubts. At a charge of +1, but for the move of the valence-band top to HSE06's, holes are bound hardly more deeply than in the perfect crystal, if at all, and may lie on the host. So that charge isn't counted. By this method a hole also traps itself in the perfect crystal, by 0.36 eV, so no more than the rest of its depth binds it to the defect. Whether a charge more positive than 0 is stable isn't known, since that turns on an energy that this method can't give. The hybrid started only from its structures, so a level beside a charge of +1 isn't settled here either.", "At each structure's end our DFT code searched for a lower electronic state, with the net spin free. The atoms were held in that search, so it can miss a state that is lower only once they have moved. For the states that count it found none more than 0.03 eV lower.", "With r²SCAN, VASP also relaxed the states that are stable or nearly so in a larger supercell, of 160 atoms whose images lie 16.1 Å apart, and corrected them likewise. That changed their energies by +0.07 eV at +1, +0.01 eV at 0, +0.13 eV at −1 and +0.02 eV at −2. DD-RSH-CAM wasn't run in that cell, and its energies at those charges are given the same changes. A still larger cell might move a level by up to as much again, either way. Any other charge takes the change of the nearest one that was repeated without a trapped carrier. Where its own hole is spread and not trapped, that state takes the change of the one without it.", "As the Fermi level rises through the gap, the defect's charge seems to go from +2 to +1, then −2. (+2/+1) isn't settled, and came out 1.69 eV above the valence-band top and 4.53 eV below the conduction-band bottom. (+1/−2) isn't settled, and came out 2.16 eV above the valence-band top and 4.05 eV below the conduction-band bottom. It takes more than one electron at once (negative U), and there the charge 0 lies 0.05 eV higher and −1 lies 0.18 eV higher.", "Counting from the valence-band top, the study from r²SCAN's energies, in HSE06's gap of 4.9 eV, has (+1/0) at 0.93 eV; (0/−1) at 0.94 eV; (−1/−2) at 1.12 eV. That puts (+1/0) 4.00 eV, (0/−1) 3.99 eV and (−1/−2) 3.80 eV below HSE06's conduction-band bottom. That study's energy at a charge of −1 isn't plain r²SCAN's, whose self-interaction tends to spread a carrier. The trapped hole's energy is taken from its orbital, as calculated in the same structure without that carrier. Not all of that study's levels are settled.", "At a charge of −2, it has 6 O at 2.62 to 2.66 Å, where La had 6 O at 2.45 Å. At a charge of +1, with one unpaired electron and 96% of the atoms' spin on two O, it has 5 O at 2.25 to 2.72 Å, where La had 6 O at 2.45 Å (of which 1 O is now 2.76 Å away), and lies 0.5 Å off the site, and one O atom has moved 1.2 Å towards the defect's site, and two O have formed a bond of 1.29 Å. At a charge of +2, with two unpaired electrons and 94% of the atoms' spin on three O, it has 5 O at 2.28 to 2.48 Å, where La had 6 O at 2.45 Å (of which 1 O is now 2.82 Å away), and lies 0.6 Å off the site, and one O atom has moved 1.1 Å towards the defect's site, and two O have formed a bond of 1.29 Å.", "The defect's own relaxation in DD-RSH-CAM gained 1.01 eV at +2, 0.33 eV at +1, 0.11 eV at 0, 0.09 eV at −1 and 0.04 eV at −2. With self-interaction taken out, the study in r²SCAN traps a hole 1.12 eV from the valence-band top, at a charge of −1. Methods can differ by half an eV or more on such a carrier, even on one structure.", "The following capture's numbers are only for information, and aren't settled, since one of its two states isn't counted as stable. At a charge of +1 the defect can capture an electron from the conduction-band bottom, which frees 4.01 eV. The atoms then move, by 3.5 amu^½ Å in mass-weighted distance, and give 1.58 eV to phonons, so the emission peaks at 2.42 eV. Of that relaxation, 0.35 eV is the correction for the cell's size, mostly for the ions' polarisation beyond it. The motion and its forces are only those within the cell. By the forces that set off that motion, the phonons' mean energy is 104 meV, and so the Huang–Rhys factor is 15. That makes the band 0.95 eV wide at half its height in the cold, and 0.97 eV at 300 K. The two states' parabolas cross 0.93 eV up, which is the classical barrier to capture without light. Any error in DD-RSH-CAM's gap passes into these energies. This capture is at the level (+1/0), 2.21 eV above the valence-band top and 4.01 eV below the conduction-band bottom. That isn't among the levels above, since the state at a charge of 0 misses being stable by 0.05 eV where it comes nearest. In that state, it has 5 O at 2.28 to 2.69 Å, where La had 6 O at 2.45 Å (of which 1 O is now 2.82 Å away), and lies 0.4 Å off the site, and 2 O atoms have moved 0.8 to 0.9 Å off their sites, and two O have formed a bond of 1.47 Å.", "In our tests on oxides of Zn, Cd or main-group metals, DD-RSH-CAM's gap was usually wider than the measured one, in nine of them by 0.7 eV on average. So this gap may be too wide, and levels may lie nearer one edge or both than is given.", "The search can miss holes that are trapped on separate anions, and the hybrid was given a further start for them only where its notes say so, on one choice of atoms. So a state with several holes may lie lower than any here, by some tenths of an eV or more, which would move or add levels on the valence band's side."]}, "run_times": ["HSE06 single point, with a search for lower states, in our DFT code, 2 runs (80 atoms): 19 to 20 s each on one H100.", "HSE06 relaxation, with a search for lower states, in our DFT code, 7 runs (80 atoms): 20 to 93 s each on one H100.", "HSE06 band edges of the host in our DFT code (40 atoms): 65 s on 16 vCPUs (Intel Xeon).", "HSE06 relaxation of the host's own cell in our DFT code (40 atoms): 213 s on 8 vCPUs (Intel Xeon).", "HSE06 band edges of the host in our DFT code (40 atoms): 107 s on 8 vCPUs (AMD EPYC).", "DD-RSH-CAM single point, with a search for lower states, in our DFT code (80 atoms): 868 s on 8 vCPUs (AMD EPYC).", "DD-RSH-CAM relaxation, with a search for lower states, in our DFT code (80 atoms): 792 s on 8 vCPUs (AMD EPYC).", "DD-RSH-CAM band edges of the host in our DFT code (40 atoms): 56 s on 16 vCPUs (AMD EPYC).", "DD-RSH-CAM relaxation of the host's own cell in our DFT code (40 atoms): 200 s on 8 vCPUs (AMD EPYC).", "DD-RSH-CAM band edges of the host in our DFT code (40 atoms): 292 s on 8 vCPUs (Intel Xeon).", "DD-RSH-CAM relaxation, with a search for lower states, in our DFT code, 6 runs (80 atoms): 34 to 159 s each on one H100.", "DD-RSH-CAM single point, with a search for lower states, in our DFT code (80 atoms): 14 s on one H100.", "HSE06 single point of a reference in our DFT code, 2 runs (1 to 4 atoms): 18 to 67 s each on 8 vCPUs (AMD EPYC).", "r²SCAN single point, with a search for lower states, in our DFT code, 5 runs (80 atoms): 92 to 142 s each on 8 vCPUs (AMD EPYC, Intel Xeon).", "r²SCAN single point of a reference in our DFT code, 2 runs (1 to 4 atoms): 4 to 5 s each on 8 vCPUs (AMD EPYC).", "G₀W₀ of the host in our DFT code (40 atoms): 53 s on 16 vCPUs (AMD EPYC).", "G₀W₀ of a doped supercell in our DFT code (80 atoms): 134 s on 16 vCPUs (AMD EPYC)."]}